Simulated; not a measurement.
{"formula": "Mn2SnO4", "space_group": "Imma", "property": "band gap and magnetic moments under pressure", "method": {"name": "r²SCAN+U (U = 1.7 eV on Mn), from cells of slightly less and more volume with the shape and atoms relaxed, at 0 K", "program": "dft", "known_error": "In our tests of r²SCAN on nine mostly stiff crystals without moments, the gap's dE/d ln V was on average 1.0 eV from the measured one and its dE/dP 7 meV per GPa, though a soft crystal's error per GPa can be many times that, and those tests say nothing of a magnet's slopes."}, "notes": ["The slopes leave out spin–orbit coupling, which can change them.", "The remaining notes are on the crystal's structure and ground state.", "In our tests on oxides of divalent Mn or Ni, the gap in r²SCAN with a U was mostly too narrow, by up to 1.8 eV.", "r²SCAN+U can choose the wrong magnetic order, or give one to a crystal that really has none."], "caution": "Some of these results are doubtful; see the notes after them.", "structure": {"cell": {"a": 6.212, "b": 6.318, "c": 8.986}, "sites": [["Mn", "4c", 0.25, 0.25, 0.25], ["Mn", "4e", 0, 0.25, 0.6401], ["Sn", "4a", 0, 0, 0], ["O", "8h", 0, 0.0138, 0.2268], ["O", "8i", 0.2257, 0.25, 0.0011]], "relaxed_in": "r²SCAN+U (U = 1.7 eV on Mn)", "starting_structure": "a calculated one from the Alexandria database"}, "values": {"gap_slope_with_pressure_meV_per_GPa": 5.6, "gap_slope_with_log_volume_eV": -0.81, "least_direct_gap_slope_with_log_volume_eV": -0.46, "log_moment_slope_with_log_volume": 0.11, "hydrostatic_bulk_modulus_GPa": 143}, "ground_state": {"method": "r²SCAN+U", "program": "dft", "energy_above_hull_meV_per_atom": 0, "band_gap_eV": 0.4, "band_gap_with_spin_orbit_eV": 0.4, "magnetic_order": "ferrimagnetic"}, "notes_on_the_results": {"notes": ["With 2% less and more volume (steps of 0.02 in ln V), and the shape and atoms relaxed, in the same magnetic order, the pressure changes by +2.98 and −2.73 GPa, which is a bulk modulus of 143 GPa. Each 1% of volume changes a by 0.42%, b by 0.27% and c by 0.32%.", "The r²SCAN+U gap changes by +17 meV when squeezed and by −15 meV when stretched, so dE/d ln V is −0.81 eV and dE/dP is 5.6 meV per GPa.", "The least direct gap changes by +10 meV when squeezed and by −9 meV when stretched, so its dE/d ln V is −0.46 eV and its dE/dP is 3.2 meV per GPa.", "The integral of the spin density's size, which is 1.38 μB per atom, changes by −0.23% when squeezed and by +0.22% when stretched, so d ln m/d ln V is 0.11.", "A slope of under 1 eV in the volume is within the method's error, so even its sign is unsure."]}, "run_times": {"this_property": ["r²SCAN+U relaxation in a fixed cell, 6 runs (14 atoms, 6×6×6 k-mesh, spin-polarised): from 13 s (1 step) to 27 s (4 steps) on 16 vCPUs (AMD EPYC), summing to 2.1 min.", "r²SCAN+U single point with band energies, 3 runs (14 atoms, 6×6×6 k-mesh, bands at 55 k-points, spin-polarised): 12 to 16 s each on 16 vCPUs (AMD EPYC), summing to 41 s.", "Together these used 45 vCPU-minutes."]}}